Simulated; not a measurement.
{"formula": "La2Ag2GeSi", "space_group": "P3m1", "property": "band gap", "method": {"name": "HSE06, without phonons or spin–orbit coupling", "program": "dft", "known_error": "In our tests HSE06 closed several narrow gaps, of up to 0.3 eV, and an optical one of 0.75 eV. A zero can also be false where the real crystal has a lower symmetry."}, "values": {"band_gap_eV": 0.0}, "structure": {"cell": {"a": 4.517, "c": 8.107}, "sites": [["La", "1a", 0, 0, 0], ["La", "1a", 0, 0, 0.4988], ["Ag", "1b", "1/3", "2/3", 0.243], ["Ag", "1c", "2/3", "1/3", 0.7398], ["Ge", "1b", "1/3", "2/3", 0.7742], ["Si", "1c", "2/3", "1/3", 0.2714]], "relaxed_in": "r²SCAN", "starting_structure": "a calculated one from the Open Quantum Materials Database"}, "ground_state": {"method": "r²SCAN", "program": "dft", "energy_above_hull_meV_per_atom": 2, "band_gap_eV": 0.0, "magnetic_order": "none"}, "notes_on_the_results": {"notes": ["The valence and conduction bands overlap, by at least 0.65 eV."]}, "run_times": {"this_property": ["HSE06 single point with band energies (6 atoms, 144 k-points, bands at 2 k-points): 84 s on 16 vCPUs (AMD EPYC)."]}}